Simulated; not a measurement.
{"fragment": "Ir(C2H4)", "formula": "IrC2H4", "covered_by": "N*, 6 in the cell, or 5.8 a nm²", "face": "Ir(111)", "about": "Part of a network of reactions for the thermal atomic layer deposition of Ir on itself. The slab was cut from the crystal at rev-vdW-DF2's lattice (a = 3.859 Å), and is 11.1 Å thick, with its lowest 67% of atoms held. In rev-vdW-DF2's tests of this slab with Cl, CO and an adatom, a finer k-mesh than the energies' moved an energy of adsorption by up to 0.02 eV (1.0%), a wider cell (where the site was the same) by 0.05 eV (2.3%), and more held layers by 0.06 eV (2.9%), where the percentages are of those energies' mean size.", "method": "Plane-wave PAW DFT in our DFT code. rev-vdW-DF2 made the structures and vibrations, from starts that learned potentials proposed, and r²SCAN+rVV10, optB88-vdW and RPBE are single points on those structures. optB88-vdW is close kin to rev-vdW-DF2, so their agreement shows little. RPBE has no dispersion, so it binds large fragments too weakly, to the slab and to each other. A star marks what is adsorbed. Energies are electronic, with no zero-point energy unless they say so. PET-MAD ran with D3 dispersion. The slab is Ir96, with its lowest 64 atoms held, in a cell of 1.03 nm² by 30 Å, with a dipole correction. Its k-mesh is 2×2 shifted for structures and 3×3 shifted for energies, which are extrapolated from a Gaussian smearing of 0.2 eV. Each energy had a search for lower electronic states. rev-vdW-DF2's also tested for a magnet, and the other methods have spin only where it found one. In a bond or a structure the slab's atoms are marked (s) and the layer's (l), and z is from the slab's highest atom under the layer alone. Atoms count as bonded within 1.22 times the sum of their covalent radii plus 0.1 Å, and hollows of different stacking aren't told apart. Wavenumbers are with the slab held still, so by the reduced mass the stretch of a bond to one of its atoms is too low, by up to about half where that atom is much the lighter. The layer is held still too, so the stretch of a heavy atom's bond to one of its light atoms can be several times too low. The layer's copies are spectators, and whatever the equation names is added to them. Every structure has that same count, which stay whole on the slab but are arranged anew, and its energy is taken against the layer alone, as its own search arranged it, which needn't be the lowest way. What is added can squeeze the spectators into the rest of a small cell, which can cost more than on a wide face at this coverage. Only a metal atom that is added, bare or in a complex, may bond to spectators, and not if one of its ligands is their like. Any other bond to one counts as another species, and so as another step. Whether such a layer would form, or last at a process's temperature, isn't tested here.", "the_layer_alone_in_rev-vdW-DF2": {"copies_by_their_bonds": {"N to 3 Ir": 6}}, "known_errors": ["Against 9 binding energies of H, O and small molecules on Ru, Rh and Ir, derived from measurements, the mean absolute error was 0.33 eV (29% of the mean size) in rev-vdW-DF2, 0.49 (43%) in r²SCAN+rVV10, 0.33 (29%) in optB88-vdW and 0.29 (25%) in RPBE. In rev-vdW-DF2, all of them were too strong. RPBE's error is mostly that of NH₃ and two alkanes, which it binds too weakly or not at all. In rev-vdW-DF2, 7 differences between them of over 0.2 eV (0.61 on average) were 25% off, and 100% had the right sign. So rev-vdW-DF2 missed our pass mark (0.2 eV and 25%, with differences under 50% off and 85% right in sign). Trends between faces are barely tested. No measured case had a halogen, a precursor or a large ligand, or was on Mo or a compound.", "In all 26 whole reactions that were checked against tabulated enthalpies (of metal halides, carbonyls and RuO₄), all four methods put the way from the gaseous precursor to the film too far uphill, by a mean 1.6 to 1.9 eV a molecule (47% to 57% of the mean size). Their spread doesn't show this error, and how it's shared among the steps is unknown.", "That check is of clean faces. Among spectators only two values were checked, water's binding among O on Ru and CO's barrier to burning among O on Rh (with 0.44 of a layer, against the measured 0.5), and the mean absolute error was 0.18 eV (20% of the mean size) in rev-vdW-DF2, 0.33 (37%) in r²SCAN+rVV10, 0.18 (21%) in optB88-vdW and 0.27 (30%) in RPBE. These are too few for a pass.", "A lower arrangement may exist. A fragment that is no step's reactant has seldom had such a start.", "Of 161 random states and tops on covered faces, a search twice as long from another seed found one lower by over 0.1 eV for 29 (18%), by 1.12 eV at most, and only a higher one for 25. It found one for 1 of the 2 that had none.", "In 14 random cases with no spin in the narrower cells, VASP's r²SCAN+rVV10 gave the saddles' heights over their two ends within 0.008 eV of this program's on average (1.0% of their mean size), and 0.04 eV at worst."], "search": "The learned potential PET-MAD relaxed 72 starts, and then 32 changes to the lowest. Some were set aside, as it broke up (2 starts). Another learned potential relaxed the lowest again. DFT relaxed 4 of the proposed structures.", "reaction": "Ir(solid) + 2 CH4(g) → Ir(C2H4)* + 2 H2(g)", "its_energy_eV": {"covered": {"rev-vdW-DF2": 2.57, "r²SCAN+rVV10": 2.75, "optB88-vdW": 2.48, "RPBE": 2.96, "range": "0.48 eV, 18% of their mean size (0.27 eV without RPBE)", "signs": "agree"}, "clean": {"rev-vdW-DF2": 2.12, "r²SCAN+rVV10": 2.2, "optB88-vdW": 2.04, "RPBE": 2.49}}, "rise_from_the_clean_face_eV": {"rev-vdW-DF2": 0.45, "r²SCAN+rVV10": 0.55, "optB88-vdW": 0.44, "RPBE": 0.47, "range": "0.11 eV, 23% of their mean size (0.11 eV without RPBE)", "signs": "agree"}, "in_rev-vdW-DF2": {"bonded": "Ir to 3 Ir; Ir to a spectator's N (×2)", "bonded_on_the_clean_face": "Ir to 3 Ir", "bonds_to_the_slab_Å": {"Ir1–Ir(s)": [2.64, 2.81, 3.03]}, "own_bonds_Å": {"Ir1–C2": 2.15, "C2–H3": 1.09, "C2–H4": 1.09, "Ir1–C5": 2.14, "C2–C5": 1.42, "C5–H6": 1.09, "C5–H7": 1.09}, "bader_charge_e": 0.75, "bader_charges_e": {"Ir1": 0.76, "C2": -0.12, "H3": 0.06, "H4": 0.06, "C5": -0.11, "H6": 0.05, "H7": 0.05}, "work_function_eV": {"the_layer_alone": 6.12, "with_it": 5.05}, "wavenumbers_cm-1": "41 55 69 100 157 177 407 465 661 777 866 944 948 1180 1181 1412 1468 3026 3030 3095 3115", "to_the_nearest_spectators_Å": ["Ir1–N(l) 1.86", "Ir1–N(l) 1.94", "Ir1–N(l) 4.51"], "structure_Å": "Ir1 0.00 0.00 2.14; C2 -1.10 -0.43 3.93; H3 -2.02 0.16 3.95; H4 -1.25 -1.51 4.02; C5 0.15 0.16 4.26; H6 0.97 -0.45 4.63; H7 0.19 1.21 4.56; Ir(s) -0.45 -1.64 -0.10; Ir(s) -1.90 0.80 -0.09; Ir(s) 0.90 0.87 -0.19; N(l) 0.88 -1.47 1.43; N(l) -0.51 1.60 1.18; N(l) -3.12 -3.07 1.06"}, "run_times": ["a search for a fragment's layers with the learned potential PET-MAD (116 atoms): 1,474 s on 16 vCPUs (AMD EPYC).", "anneals by molecular dynamics, and relaxations with a learned potential, and not DFT (102 atoms): 120 s on one shared H100.", "relaxations with a learned potential, and not DFT, 2 runs (102 to 109 atoms): 1 to 2 s each on one shared H100.", "rev-vdW-DF2 relaxation of a slab in our DFT code, 8 runs (102 to 109 atoms): 79 to 1,167 s each on 16 vCPUs (AMD EPYC, Intel Xeon).", "rev-vdW-DF2 single point on a slab in our DFT code, with a search for lower electronic states, 4 runs (102 to 109 atoms): 42 to 710 s each on 16 vCPUs (AMD EPYC).", "a search for a fragment's poses with the learned potential PET-MAD (103 atoms): 901 s on 16 vCPUs (Intel Xeon).", "a search for a fragment's poses among spectators with the learned potential PET-MAD (109 atoms): 354 s on 16 vCPUs (AMD EPYC).", "r²SCAN+rVV10 single point on a slab in our DFT code, with a search for lower electronic states, 2 runs (102 to 109 atoms): 262 to 360 s each on 16 vCPUs (AMD EPYC, Intel Xeon).", "optB88-vdW single point on a slab in our DFT code, with a search for lower electronic states, 2 runs (102 to 109 atoms): 102 to 200 s each on 16 vCPUs (AMD EPYC, Intel Xeon).", "RPBE single point on a slab in our DFT code, with a search for lower electronic states, 2 runs (102 to 109 atoms): 88 to 93 s each on 16 vCPUs (AMD EPYC, Intel Xeon).", "rev-vdW-DF2 force constants of an adsorbate by finite differences in our DFT code, 2 runs (109 atoms): 560 to 860 s each on 16 vCPUs (AMD EPYC, Intel Xeon)."]}